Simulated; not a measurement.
{"series": "Mg on In in InAs", "what_changes": "the dopant's concentration, and with it the shape of its ordered array", "about": "These values are gathered from the members' own records, and the series may have further members that aren't given here. A pair of members is compared in the methods that have both. The methods disagree on it if two put it in opposite orders, each by more than any stated margin, and it's otherwise too close to tell if one is within that margin. Signs are counted likewise. A percentage is null where the mean size is within the margin. Agreement between methods doesn't show that they're right.", "quantities": [{"quantity": "free electrons for each dopant, with holes negative", "methods_and_checks": ["Plane-wave PAW calculations in VASP 6.6.1 (our patched build) of ordered supercells with the undoped lattice, on r²SCAN's structures (with rVV10 in a layered host), with no spin–orbit coupling. Our own script unfolds their bands onto the host's."], "members": [{"member": "1.56% of the In sites (2.8×10²⁰ cm⁻³)", "r²SCAN": -1.0, "TASK": -1.0, "LAK": -1.0}, {"member": "3.12% of the In sites (5.6×10²⁰ cm⁻³)", "HSE06": -1.0, "r²SCAN": -1.0, "TASK": -1.0, "LAK": -1.0}, {"member": "3.7% of the In sites (6.6×10²⁰ cm⁻³)", "HSE06": -1.0, "r²SCAN": -1.0, "TASK": -1.0, "LAK": -1.0}, {"member": "6.25% of the In sites (1.1×10²¹ cm⁻³)", "HSE06": -1.0, "r²SCAN": -1.0, "TASK": -1.0, "LAK": -1.0}], "agreement": {"margin": 0.15, "all methods": {"on_each_member's_sign": {"agree": 4, "disagree": 0}, "on_each_pair's_order": {"agree": 0, "disagree": 0, "too_close_to_tell": 6}}, "TASK against r²SCAN": {"on_each_member's_sign": {"agree": 4, "disagree": 0}, "on_each_pair's_order": {"agree": 0, "disagree": 0, "too_close_to_tell": 6}, "mean_difference": 0.0, "mean_absolute_difference_as_percent_of_the_mean_size": 0.0, "mean_absolute_difference_in_changes_between_members_as_percent_of_their_mean_size": null}, "LAK against r²SCAN": {"on_each_member's_sign": {"agree": 4, "disagree": 0}, "on_each_pair's_order": {"agree": 0, "disagree": 0, "too_close_to_tell": 6}, "mean_difference": 0.0, "mean_absolute_difference_as_percent_of_the_mean_size": 0.0, "mean_absolute_difference_in_changes_between_members_as_percent_of_their_mean_size": null}, "HSE06 against r²SCAN": {"on_each_member's_sign": {"agree": 3, "disagree": 0}, "on_each_pair's_order": {"agree": 0, "disagree": 0, "too_close_to_tell": 3}, "mean_difference": 0.0, "mean_absolute_difference_as_percent_of_the_mean_size": 0.0, "mean_absolute_difference_in_changes_between_members_as_percent_of_their_mean_size": null}}}, {"quantity": "the change in the gap between the host's band edges, at the undoped lattice, in eV", "methods_and_checks": ["Plane-wave PAW calculations in VASP 6.6.1 (our patched build) of ordered supercells with the undoped lattice, on r²SCAN's structures (with rVV10 in a layered host), with no spin–orbit coupling. Our own script unfolds their bands onto the host's. None of these functionals has the carriers' dynamical screening, which narrows a real doped crystal's gap, and only the hybrid has part of their exchange. The gap's narrowing by carriers missed our check: for Si in β-Ga₂O₃ and Zn in GaAs, HSE06 gave only about 12% of that inferred from measurements, and the meta-GGAs about 5%. For 11 isovalent dopants in tetrahedral hosts and In₂O₃, HSE06's change of gap, with the lattice free, always had the measured sign, and a median error of 0.02 eV, or 18% (15 to 34% in the meta-GGAs). It missed our check on the differences between one host's dopants. The array's shape matters. For 147 dopants in two shapes of cell, scaled to one concentration, r²SCAN's change of gap differed by a median of 0.012 eV (28% of it), and for one in ten by over 0.04 eV, or more than its own size. The edges are the host's own, at Γ and at Γ, and each is the mean of any states that the dopant splits, at one k-point of the cell. Its own states, a split-off one or another valley may lie further into the gap."], "members": [{"member": "1.56% of the In sites (2.8×10²⁰ cm⁻³)", "r²SCAN": 0.035, "TASK": 0.04, "LAK": 0.027}, {"member": "3.12% of the In sites (5.6×10²⁰ cm⁻³)", "HSE06": 0.054, "r²SCAN": 0.075, "TASK": 0.087, "LAK": 0.063}, {"member": "3.7% of the In sites (6.6×10²⁰ cm⁻³)", "HSE06": 0.049, "r²SCAN": 0.076, "TASK": 0.087, "LAK": 0.063}, {"member": "6.25% of the In sites (1.1×10²¹ cm⁻³)", "HSE06": 0.126, "r²SCAN": 0.161, "TASK": 0.191, "LAK": 0.137}], "agreement": {"margin": 0.01, "all methods": {"on_each_member's_sign": {"agree": 4, "disagree": 0}, "on_each_pair's_order": {"agree": 5, "disagree": 0, "too_close_to_tell": 1}}, "TASK against r²SCAN": {"on_each_member's_sign": {"agree": 4, "disagree": 0}, "on_each_pair's_order": {"agree": 5, "disagree": 0, "too_close_to_tell": 1}, "mean_difference": 0.0145, "mean_absolute_difference_as_percent_of_the_mean_size": 16.7, "mean_absolute_difference_in_changes_between_members_as_percent_of_their_mean_size": 20.1}, "LAK against r²SCAN": {"on_each_member's_sign": {"agree": 4, "disagree": 0}, "on_each_pair's_order": {"agree": 5, "disagree": 0, "too_close_to_tell": 1}, "mean_difference": -0.0142, "mean_absolute_difference_as_percent_of_the_mean_size": 16.4, "mean_absolute_difference_in_changes_between_members_as_percent_of_their_mean_size": 12.9}, "HSE06 against r²SCAN": {"on_each_member's_sign": {"agree": 3, "disagree": 0}, "on_each_pair's_order": {"agree": 2, "disagree": 0, "too_close_to_tell": 1}, "mean_difference": -0.0277, "mean_absolute_difference_as_percent_of_the_mean_size": 26.6, "mean_absolute_difference_in_changes_between_members_as_percent_of_their_mean_size": 16.3}}}, {"quantity": "the change in the gap once the lattice is free, in eV", "methods_and_checks": ["Plane-wave PAW calculations in VASP 6.6.1 (our patched build) of ordered supercells with the undoped lattice, on r²SCAN's structures (with rVV10 in a layered host), with no spin–orbit coupling. Our own script unfolds their bands onto the host's. None of these functionals has the carriers' dynamical screening, which narrows a real doped crystal's gap, and only the hybrid has part of their exchange. The gap's narrowing by carriers missed our check: for Si in β-Ga₂O₃ and Zn in GaAs, HSE06 gave only about 12% of that inferred from measurements, and the meta-GGAs about 5%. For 11 isovalent dopants in tetrahedral hosts and In₂O₃, HSE06's change of gap, with the lattice free, always had the measured sign, and a median error of 0.02 eV, or 18% (15 to 34% in the meta-GGAs). It missed our check on the differences between one host's dopants. The array's shape matters. For 147 dopants in two shapes of cell, scaled to one concentration, r²SCAN's change of gap differed by a median of 0.012 eV (28% of it), and for one in ten by over 0.04 eV, or more than its own size. The edges are the host's own, at Γ and at Γ, and each is the mean of any states that the dopant splits, at one k-point of the cell. Its own states, a split-off one or another valley may lie further into the gap. To that is added the undoped host's change of gap, in r²SCAN, under the strain that would free the doped cell."], "members": [{"member": "1.56% of the In sites (2.8×10²⁰ cm⁻³)", "r²SCAN": 0.043, "TASK": 0.047, "LAK": 0.035}, {"member": "3.12% of the In sites (5.6×10²⁰ cm⁻³)", "HSE06": 0.069, "r²SCAN": 0.09, "TASK": 0.102, "LAK": 0.077}, {"member": "3.7% of the In sites (6.6×10²⁰ cm⁻³)", "HSE06": 0.067, "r²SCAN": 0.093, "TASK": 0.104, "LAK": 0.08}, {"member": "6.25% of the In sites (1.1×10²¹ cm⁻³)", "HSE06": 0.154, "r²SCAN": 0.189, "TASK": 0.219, "LAK": 0.165}], "agreement": {"margin": 0.01, "all methods": {"on_each_member's_sign": {"agree": 4, "disagree": 0}, "on_each_pair's_order": {"agree": 5, "disagree": 0, "too_close_to_tell": 1}}, "TASK against r²SCAN": {"on_each_member's_sign": {"agree": 4, "disagree": 0}, "on_each_pair's_order": {"agree": 5, "disagree": 0, "too_close_to_tell": 1}, "mean_difference": 0.0142, "mean_absolute_difference_as_percent_of_the_mean_size": 13.7, "mean_absolute_difference_in_changes_between_members_as_percent_of_their_mean_size": 17.9}, "LAK against r²SCAN": {"on_each_member's_sign": {"agree": 4, "disagree": 0}, "on_each_pair's_order": {"agree": 5, "disagree": 0, "too_close_to_tell": 1}, "mean_difference": -0.0145, "mean_absolute_difference_as_percent_of_the_mean_size": 14.0, "mean_absolute_difference_in_changes_between_members_as_percent_of_their_mean_size": 10.9}, "HSE06 against r²SCAN": {"on_each_member's_sign": {"agree": 3, "disagree": 0}, "on_each_pair's_order": {"agree": 2, "disagree": 0, "too_close_to_tell": 1}, "mean_difference": -0.0273, "mean_absolute_difference_as_percent_of_the_mean_size": 22.0, "mean_absolute_difference_in_changes_between_members_as_percent_of_their_mean_size": 14.1}}}, {"quantity": "the Fermi level's depth into the valence band, in eV", "methods_and_checks": ["Plane-wave PAW calculations in VASP 6.6.1 (our patched build) of ordered supercells with the undoped lattice, on r²SCAN's structures (with rVV10 in a layered host), with no spin–orbit coupling. Our own script unfolds their bands onto the host's. The rise of the absorption edge, or of the Fermi level over the valence edge, missed our check: for 10 donors in oxides and GaN, HSE06's was always above the measured one, by a median of 0.24 eV, or 82%, and the meta-GGAs' by 0.23 to 0.29 eV. It had the right order in 39 of the 41 pairs of one lab's samples that differ by over 0.05 eV. Between two shapes of cell, for 120 donors and acceptors in r²SCAN, the dopant's effect on the Fermi level differed by a median of 0.006 eV (2% of its depth), and for one in ten by over 0.04 eV (9%). Its effect on the mass differed by under 4% of the mass for nine in ten."], "members": [{"member": "1.56% of the In sites (2.8×10²⁰ cm⁻³)", "r²SCAN": 0.112, "TASK": 0.116, "LAK": 0.109}, {"member": "3.12% of the In sites (5.6×10²⁰ cm⁻³)", "HSE06": 0.187, "r²SCAN": 0.175, "TASK": 0.18, "LAK": 0.169}, {"member": "3.7% of the In sites (6.6×10²⁰ cm⁻³)", "HSE06": 0.208, "r²SCAN": 0.193, "TASK": 0.199, "LAK": 0.187}, {"member": "6.25% of the In sites (1.1×10²¹ cm⁻³)", "HSE06": 0.282, "r²SCAN": 0.263, "TASK": 0.271, "LAK": 0.255}], "agreement": {"margin": 0.03, "all methods": {"on_each_member's_sign": {"agree": 4, "disagree": 0}, "on_each_pair's_order": {"agree": 5, "disagree": 0, "too_close_to_tell": 1}}, "TASK against r²SCAN": {"on_each_member's_sign": {"agree": 4, "disagree": 0}, "on_each_pair's_order": {"agree": 5, "disagree": 0, "too_close_to_tell": 1}, "mean_difference": 0.00575, "mean_absolute_difference_as_percent_of_the_mean_size": 3.1, "mean_absolute_difference_in_changes_between_members_as_percent_of_their_mean_size": 2.8}, "LAK against r²SCAN": {"on_each_member's_sign": {"agree": 4, "disagree": 0}, "on_each_pair's_order": {"agree": 5, "disagree": 0, "too_close_to_tell": 1}, "mean_difference": -0.00575, "mean_absolute_difference_as_percent_of_the_mean_size": 3.1, "mean_absolute_difference_in_changes_between_members_as_percent_of_their_mean_size": 3.2}, "HSE06 against r²SCAN": {"on_each_member's_sign": {"agree": 3, "disagree": 0}, "on_each_pair's_order": {"agree": 2, "disagree": 0, "too_close_to_tell": 1}, "mean_difference": 0.0153, "mean_absolute_difference_as_percent_of_the_mean_size": 7.3, "mean_absolute_difference_in_changes_between_members_as_percent_of_their_mean_size": 8.0}}}, {"quantity": "the holes' optical mass, in free electron masses", "methods_and_checks": ["Plane-wave PAW calculations in VASP 6.6.1 (our patched build) of ordered supercells with the undoped lattice, on r²SCAN's structures (with rVV10 in a layered host), with no spin–orbit coupling. Our own script unfolds their bands onto the host's. The masses missed our check against measured plasma energies: for 10 pairs of host and dopant, HSE06's median error was 32%, and the meta-GGAs' 19 to 34%. In HSE06, Mo in In₂O₃ got no mass, and counts as a miss. P in Ge was within 1%, Sn in In₂O₃ about 10% too light, C in GaAs 45% too heavy, and Nb in SrTiO₃ 65% too light. Two labs' masses for Al in ZnO themselves differ by a factor of 1.8. Between two shapes of cell, for 120 donors and acceptors in r²SCAN, the dopant's effect on the Fermi level differed by a median of 0.006 eV (2% of its depth), and for one in ten by over 0.04 eV (9%). Its effect on the mass differed by under 4% of the mass for nine in ten."], "members": [{"member": "1.56% of the In sites (2.8×10²⁰ cm⁻³)", "r²SCAN": 0.466, "TASK": 0.45, "LAK": 0.481}, {"member": "3.12% of the In sites (5.6×10²⁰ cm⁻³)", "HSE06": 0.451, "r²SCAN": 0.478, "TASK": 0.467, "LAK": 0.495}, {"member": "3.7% of the In sites (6.6×10²⁰ cm⁻³)", "HSE06": 0.46, "r²SCAN": 0.489, "TASK": 0.477, "LAK": 0.505}, {"member": "6.25% of the In sites (1.1×10²¹ cm⁻³)", "HSE06": 0.491, "r²SCAN": 0.52, "TASK": 0.509, "LAK": 0.538}], "agreement": {"margin": 0.04, "all methods": {"on_each_member's_sign": {"agree": 4, "disagree": 0}, "on_each_pair's_order": {"agree": 1, "disagree": 0, "too_close_to_tell": 5}}, "TASK against r²SCAN": {"on_each_member's_sign": {"agree": 4, "disagree": 0}, "on_each_pair's_order": {"agree": 2, "disagree": 0, "too_close_to_tell": 4}, "mean_difference": -0.0125, "mean_absolute_difference_as_percent_of_the_mean_size": 2.6, "mean_absolute_difference_in_changes_between_members_as_percent_of_their_mean_size": null}, "LAK against r²SCAN": {"on_each_member's_sign": {"agree": 4, "disagree": 0}, "on_each_pair's_order": {"agree": 2, "disagree": 0, "too_close_to_tell": 4}, "mean_difference": 0.0165, "mean_absolute_difference_as_percent_of_the_mean_size": 3.4, "mean_absolute_difference_in_changes_between_members_as_percent_of_their_mean_size": null}, "HSE06 against r²SCAN": {"on_each_member's_sign": {"agree": 3, "disagree": 0}, "on_each_pair's_order": {"agree": 0, "disagree": 0, "too_close_to_tell": 3}, "mean_difference": -0.0283, "mean_absolute_difference_as_percent_of_the_mean_size": 5.7, "mean_absolute_difference_in_changes_between_members_as_percent_of_their_mean_size": null}}}, {"quantity": "the holes' optical mass over that of the undoped host's rigid bands with as many, less one, in %", "methods_and_checks": ["Plane-wave PAW calculations in VASP 6.6.1 (our patched build) of ordered supercells with the undoped lattice, on r²SCAN's structures (with rVV10 in a layered host), with no spin–orbit coupling. Our own script unfolds their bands onto the host's. Between two shapes of cell, for 120 donors and acceptors in r²SCAN, the dopant's effect on the Fermi level differed by a median of 0.006 eV (2% of its depth), and for one in ten by over 0.04 eV (9%). Its effect on the mass differed by under 4% of the mass for nine in ten."], "members": [{"member": "1.56% of the In sites (2.8×10²⁰ cm⁻³)", "r²SCAN": 2.0, "TASK": 2.0, "LAK": 2.0}, {"member": "3.12% of the In sites (5.6×10²⁰ cm⁻³)", "HSE06": 2.0, "r²SCAN": 3.0, "TASK": 3.0, "LAK": 3.0}, {"member": "3.7% of the In sites (6.6×10²⁰ cm⁻³)", "HSE06": 2.0, "r²SCAN": 4.0, "TASK": 4.0, "LAK": 4.0}, {"member": "6.25% of the In sites (1.1×10²¹ cm⁻³)", "HSE06": 4.0, "r²SCAN": 6.0, "TASK": 6.0, "LAK": 6.0}], "agreement": {"margin": 8.0, "all methods": {"on_each_member's_sign": {"agree": 0, "disagree": 0, "too_close_to_tell": 4}, "on_each_pair's_order": {"agree": 0, "disagree": 0, "too_close_to_tell": 6}}, "TASK against r²SCAN": {"on_each_member's_sign": {"agree": 0, "disagree": 0, "too_close_to_tell": 4}, "on_each_pair's_order": {"agree": 0, "disagree": 0, "too_close_to_tell": 6}, "mean_difference": 0.0, "mean_absolute_difference_as_percent_of_the_mean_size": null, "mean_absolute_difference_in_changes_between_members_as_percent_of_their_mean_size": null}, "LAK against r²SCAN": {"on_each_member's_sign": {"agree": 0, "disagree": 0, "too_close_to_tell": 4}, "on_each_pair's_order": {"agree": 0, "disagree": 0, "too_close_to_tell": 6}, "mean_difference": 0.0, "mean_absolute_difference_as_percent_of_the_mean_size": null, "mean_absolute_difference_in_changes_between_members_as_percent_of_their_mean_size": null}, "HSE06 against r²SCAN": {"on_each_member's_sign": {"agree": 0, "disagree": 0, "too_close_to_tell": 3}, "on_each_pair's_order": {"agree": 0, "disagree": 0, "too_close_to_tell": 3}, "mean_difference": -1.67, "mean_absolute_difference_as_percent_of_the_mean_size": null, "mean_absolute_difference_in_changes_between_members_as_percent_of_their_mean_size": null}}}, {"quantity": "the rise of the vertical absorption edge with holes, at the undoped lattice, in eV", "methods_and_checks": ["Plane-wave PAW calculations in VASP 6.6.1 (our patched build) of ordered supercells with the undoped lattice, on r²SCAN's structures (with rVV10 in a layered host), with no spin–orbit coupling. Our own script unfolds their bands onto the host's. None of these functionals has the carriers' dynamical screening, which narrows a real doped crystal's gap, and only the hybrid has part of their exchange. The rise of the absorption edge, or of the Fermi level over the valence edge, missed our check: for 10 donors in oxides and GaN, HSE06's was always above the measured one, by a median of 0.24 eV, or 82%, and the meta-GGAs' by 0.23 to 0.29 eV. It had the right order in 39 of the 41 pairs of one lab's samples that differ by over 0.05 eV."], "members": [{"member": "1.56% of the In sites (2.8×10²⁰ cm⁻³)", "r²SCAN": 0.257, "TASK": 0.26, "LAK": 0.235}, {"member": "3.12% of the In sites (5.6×10²⁰ cm⁻³)", "HSE06": 0.415, "r²SCAN": 0.422, "TASK": 0.431, "LAK": 0.387}, {"member": "3.7% of the In sites (6.6×10²⁰ cm⁻³)", "HSE06": 0.451, "r²SCAN": 0.46, "TASK": 0.467, "LAK": 0.423}, {"member": "6.25% of the In sites (1.1×10²¹ cm⁻³)", "HSE06": 0.673, "r²SCAN": 0.686, "TASK": 0.713, "LAK": 0.631}], "agreement": {"margin": 0.03, "all methods": {"on_each_member's_sign": {"agree": 4, "disagree": 0}, "on_each_pair's_order": {"agree": 6, "disagree": 0}}, "TASK against r²SCAN": {"on_each_member's_sign": {"agree": 4, "disagree": 0}, "on_each_pair's_order": {"agree": 6, "disagree": 0}, "mean_difference": 0.0115, "mean_absolute_difference_as_percent_of_the_mean_size": 2.5, "mean_absolute_difference_in_changes_between_members_as_percent_of_their_mean_size": 5.6}, "LAK against r²SCAN": {"on_each_member's_sign": {"agree": 4, "disagree": 0}, "on_each_pair's_order": {"agree": 6, "disagree": 0}, "mean_difference": -0.0373, "mean_absolute_difference_as_percent_of_the_mean_size": 8.2, "mean_absolute_difference_in_changes_between_members_as_percent_of_their_mean_size": 7.6}, "HSE06 against r²SCAN": {"on_each_member's_sign": {"agree": 3, "disagree": 0}, "on_each_pair's_order": {"agree": 3, "disagree": 0}, "mean_difference": -0.00967, "mean_absolute_difference_as_percent_of_the_mean_size": 1.8, "mean_absolute_difference_in_changes_between_members_as_percent_of_their_mean_size": 2.3}}}, {"quantity": "the lattice's mean linear strain over the dopants' density, in Å³", "methods_and_checks": ["r²SCAN in VASP 6.6.1 (our patched build): the stress of an ordered supercell, relaxed at the undoped lattice, over the host's stiffness. Against measured lattices, for 17 dopants in Si, Ge, diamond, GaAs, GaSb and two oxides, the median error in the strain over the dopants' density was 0.25 Å³, or 9%, with every sign right, which passed our check. In those oxides, Nb's in SrTiO₃ was 1% too large, and Sn's in In₂O₃ 37% too small. It has no layered host."], "members": [{"member": "1.56% of the In sites (2.8×10²⁰ cm⁻³)", "r²SCAN": -1.73}, {"member": "3.12% of the In sites (5.6×10²⁰ cm⁻³)", "r²SCAN": -1.61}, {"member": "3.7% of the In sites (6.6×10²⁰ cm⁻³)", "r²SCAN": -1.6}, {"member": "6.25% of the In sites (1.1×10²¹ cm⁻³)", "r²SCAN": -1.51}]}]}